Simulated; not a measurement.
{"formula": "SrLa2Cu2O6", "space_group": "I4/mmm", "property": "band gap", "method": {"name": "HSE06, without phonons or spin–orbit coupling", "program": "dft", "known_error": "In our tests on nine magnetic oxides of copper, HSE06's gap was always wider than the measured one, by 1.4 eV on average."}, "notes": ["Whether the gap is direct is judged in the zone of the magnetic cell, which is twice as large as the crystal's primitive cell and folds its bands.", "Excitations within a partly filled d shell can absorb light far below this gap.", "The remaining notes are on the crystal's structure and ground state.", "r²SCAN can choose the wrong magnetic order, or give one to a crystal that really has none."], "values": {"band_gap_eV": 2.86, "gap_type": "indirect", "least_direct_gap_eV": 3.23, "sizes_of_the_largest_moments_within_atomic_spheres_μB": {"Cu": 0.67}}, "structure": {"cell": {"a": 3.845, "c": 19.876}, "sites": [["Sr", "2a", 0, 0, 0], ["La", "4e", 0, 0, 0.177], ["Cu", "4e", 0, 0, 0.4111], ["O", "4e", 0, 0, 0.2939], ["O", "8g", 0, 0.5, 0.0884]], "relaxed_in": "r²SCAN", "starting_structure": "a calculated one from the Materials Project"}, "ground_state": {"method": "r²SCAN", "program": "dft", "energy_above_hull_meV_per_atom": 8, "band_gap_eV": 0.62, "magnetic_order": "antiferromagnetic"}, "run_times": {"this_property": ["HSE06 single point with band energies (22 atoms, 32 k-points, bands at 4 k-points, spin-polarised): 73 s on 16 vCPUs (AMD EPYC)."]}}